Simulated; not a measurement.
{"formula": "TiVO4", "space_group": "C2/m", "property": "pair of antisites", "of": {"defect": "Ti and V on each other's sites", "charge": 0}, "method": {"name": "r²SCAN+U (U = 1.4 eV on Ti and 1 eV on V) supercell, relaxed in a fixed cell", "program": "dft", "known_error": "It wasn't checked against measurement; in our tests larger cells changed it by up to 0.52 eV, and may change it by more where the two atoms aren't neighbours or leave their sites."}, "notes": ["Two nearby atoms of unlike elements, from among Ti and V, were exchanged in a ferromagnetic supercell of 108 atoms that repeats every 11.2 Å, and all atoms were relaxed in the fixed cell.", "Only the neutral defect was calculated, though in a crystal with a gap a charged one may cost less.", "The remaining notes are on the crystal's structure and ground state.", "r²SCAN+U can choose the wrong magnetic order, or give one to a crystal that really has none.", "A U can give moments to a compound with one d electron that really has none, as it does the metal SrVO₃, and VO₂, whose ions really pair."], "caution": "Some of these results are doubtful; see the notes after them.", "values": {"energy_to_exchange_two_nearby_atoms_eV": 0.09}, "structure": {"cell": {"a": 12.203, "b": 3.741, "c": 6.45, "beta": 106.91}, "sites": [["Ti", "4i", 0.1006, 0, 0.197], ["V", "4i", 0.1982, 0, 0.7809], ["O", "4i", 0.0576, 0, 0.8724], ["O", "4i", 0.1337, 0, 0.5147], ["O", "4i", 0.2614, 0, 0.1454], ["O", "4i", 0.3593, 0, 0.7856]], "relaxed_in": "r²SCAN+U (U = 1.4 eV on Ti and 1 eV on V)", "starting_structure": "a calculated one from the Alexandria database"}, "ground_state": {"method": "r²SCAN+U", "program": "dft", "energy_above_hull_meV_per_atom": 5, "magnetic_order": "ferromagnetic", "kind_of_order_is_decided_in_this_method": false}, "notes_on_the_results": {"notes": ["The cheapest pair is Ti–V (3.06 Å), whose exchange takes 0.09 eV.", "The mean distance to the atoms that were nearest to each site goes from 1.94 to 1.90 Å with V on Ti's site (5 O) and from 1.67 to 1.76 Å with Ti on V's site (1 O).", "The exchanged atoms' moments: V +0.8 μB, against +0.7 on its own site. Each is counted in a sphere whose size follows the atom's shortest bond, so part of a change can come from that. The crystal's gap in r²SCAN+U is 1.24 eV, and the swap leaves 1.0 empty states in it, about 0.9 eV above the valence band.", "With a U, electrons can settle in several states. Those beside the swap weren't fully searched, and no start moved an electron between atoms, so a lower state may have been missed.", "A learned potential (PET-OMat) gave DFT its first guesses, and found no other low minimum by pushing the atoms around this pair, leaving aside any in which it goes back. Also relaxed: Ti–V (3.24 Å), 0.03 eV higher.", "The remaining notes are on the crystal's structure and ground state.", "The magnetic order is undecided, since the lowest states are too close to rank with confidence."]}, "run_times": {"this_property": ["The learned potential PET-OMat, relaxations of a supercell with an antisite pair (108 atoms, 2 defect positions): 1.9 min on 16 vCPUs (AMD EPYC).", "r²SCAN+U relaxation in a fixed cell, 3 runs (108 atoms, 6 k-points, spin-polarised, 6 steps): 1.9 to 2.2 min each on 16 vCPUs (AMD EPYC), summing to 6.1 min.", "r²SCAN+U single point, 10 runs (108 atoms, spin-polarised): from 55 s (6 k-points) to 4.2 min (16 k-points) on 16 vCPUs, summing to 15 min.", "r²SCAN+U single point, 2 runs (12 atoms, spin-polarised): 19 s (144 k-points) and 20 s (54 k-points) on 4 vCPUs (AMD EPYC).", "Together these used 6.2 vCPU-hours.", "Its runs, timed or not, include those on the perfect crystal."]}}